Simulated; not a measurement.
{"formula": "Tl3BeF5", "space_group": "I4/mcm", "property": "refractive index and optical absorption", "method": {"name": "r²SCAN by independent particles, moved to HSE06's gap, without excitons, local fields, phonons or spin–orbit coupling", "program": "dft", "known_error": "In our tests on 54 crystals with direct gaps over 1.2 eV, it missed the refractive index measured below the gap by 3% on average, while Abbe numbers were about a quarter too high, and absorption near the edge was often only half the measured."}, "notes": ["If p, d or f levels of Tl form a band edge, spin–orbit coupling mixes them, which can shrink the spread between polarisations.", "The onsets share the error of HSE06's gap. In our tests on ten halides of Tl or Pb, HSE06 without spin–orbit coupling missed the measured gap by 0.3 eV on average, either way.", "In our tests on five halides of Tl or Pb, HSE06's gap with the coupling was 0.4 to 1.0 eV narrower than the measured one.", "Coordinates of k are in the reciprocal axes of the conventional cell.", "The remaining notes are on the crystal's structure and ground state.", "Without spin–orbit coupling, the gap in r²SCAN of a halide of Tl or Pb is typically about 10% too narrow.", "With spin–orbit coupling a gap in r²SCAN is usually too narrow, so it needn't be nearer the real one than the gap without."], "caution": "Some of these results are doubtful; see the notes after them.", "values": {"refractive_index_at_long_wavelengths": 1.87, "electronic_permittivity": 3.49, "refractive_index_at_589_nm": 1.92, "refractive_index_at_589_nm_by_polarisation": {"across c": 1.92, "along c": 1.9}, "birefringence_at_long_wavelengths": 0.016, "birefringence_at_589_nm": 0.019, "abbe_number": 26, "onset_of_direct_absorption_at_1_per_μm_eV": 4.82, "onset_above_band_gap_eV": 0.28, "onset_of_direct_absorption_at_10_per_μm_eV": 5.0, "direct_absorption_at_589_nm_per_μm": 0, "efficiency_of_an_ideal_solar_cell_0.5_μm_thick_by_direct_absorption_percent": 0.0}, "structure": {"cell": {"a": 7.375, "c": 11.34}, "sites": [["Tl", "4a", 0, 0, 0.25], ["Tl", "8h", 0.1825, 0.6825, 0], ["Be", "4b", 0, 0.5, 0.25], ["F", "4c", 0, 0, 0], ["F", "16l", 0.1218, 0.6218, 0.3295]], "relaxed_in": "r²SCAN", "starting_structure": "a calculated one from the Alexandria database"}, "ground_state": {"method": "r²SCAN", "program": "dft", "energy_above_hull_meV_per_atom": 9, "magnetic_order": "none"}, "notes_on_the_results": {"notes": ["Every transition is moved up by 0.72 eV, which makes the least direct gap 4.78 eV, as in HSE06. The band gap in HSE06 is 4.55 eV, and without phonons nothing is absorbed between the two.", "The transition across r²SCAN's least direct gap, at the zone-boundary point k = (0.5, 0.5, 0), is allowed: its Kane energy 2|p|²/m is 1.14 eV, as a mean over polarisations (0.00 across c and 3.4 along c).", "Some polarisation reaches 1 per μm at 4.78 eV, and at 4.88 eV all of them do, a spread of 0.09 eV. By axis, it is first reached at 4.88 eV across c and 4.78 eV along c.", "Up to 12 eV, the mean ε₂, smoothed by 0.1 eV, has peaks of 3.7 at 5.7 eV, 4.3 at 7.6 eV and 4.0 at 9.1 eV.", "Spin–orbit coupling, which is left out, narrows the least direct gap by 0.23 eV, and may move the onsets by as much."]}, "run_times": {"this_property": ["HSE06 single point with band energies (18 atoms, 16 k-points, bands at 4 k-points): 20 s on 16 vCPUs (Intel Xeon).", "r²SCAN single point with independent-particle optics (18 atoms, 75 k-points, 139 bands, k·p interpolation between the k-points): 92 s on 4 vCPUs (Intel Xeon).", "r²SCAN single point with independent-particle optics (18 atoms, 75 k-points, 1 k-point for the optics, 35 empty bands): 25 s on 4 vCPUs (Intel Xeon).", "Together these used 13 vCPU-minutes."]}}